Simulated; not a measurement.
{"material": "amorphous Si₀.₆Zr₀.₄O₁.₇₁N₀.₁₉ on GaN", "family": "amorphous insulators on GaN and silicon carbide", "design": {"channel": "GaN", "host": "Si", "guest": "Zr", "share": 0.4, "nitrogen": 0.1}, "what": "one periodic stack of amorphous Si₀.₆Zr₀.₄O₁.₇₁N₀.₁₉ and GaN(0001), with two interfaces", "formula": "Ga120Zr16H18N128O77Si24", "method": "Quenched from the melt with the learned potential PET-MAD, and partly relaxed in r²SCAN with the channel's inner planes held. The barriers use this stack's line-up, HSE06 edges for the channel, and dielectric-dependent PBE0 edges for the vibrating glass. The channel is two mirrored halves, whose backs are capped with hydrogen and face each other across a gap.", "check_against_measurements": {"summary": "Barriers for holes were compared with 18 photoemission values from three groups, mostly of simple oxides on GaN. A change of insulator within one group's values was 0.63 eV off, against 1.03 eV for predicting no change, but among the metal oxides alone it was hardly better than predicting no change. Barriers for electrons failed the same check (1.6 eV off, no better than no change), and oxynitrides, the interface's own dipole and the other properties are unchecked.", "properties": {"barrier for holes": {"bar": "missed, with an error in a change of 0.63 eV, where 0.5 was allowed and predicting no change gives 1.03", "least_change_taken_as_resolved": "0.65 eV"}}, "failed": {"barrier for electrons": "an error in a change of 1.63 eV, against a bar of 0.50 and 1.60 for predicting no change"}}, "known_limit": "Against 12 measured cases on GaN and SiC, ten of this method's conduction edges were within about 0.8 eV, as often high as low. MgO's was about 3 eV too low, and that of an oxide of Al and Ti 1.5 eV too high. So a change in the barrier for electrons between insulators was no better than predicting none.", "caveats": ["By our own rule, a cell is partly crystallised if its cations' strongest Bragg peak is over half a perfect crystal's. Glassy ones have 0.15 to 0.4 of it, and some lie between.", "The hybrid's gaps of these glasses can miss those of real films by about 2 eV either way. Silica's is 9.9 eV against a measured 8.9 (Afanas'ev and Stesmans, 2000), and MgO's barriers on GaN are 2.3 eV for holes and 0.1 for electrons, against a measured 1.2 and 2.8 (Supardan and colleagues, 2019)."], "against_photoemission": "This very pair wasn't compared. In the check's SiO₂ on GaN, the barrier for holes is within 0.1 eV of the median of 2 series of measurements (whose values span 1.2 eV). Nitrogen moves the valence edge, and this design may miss by another amount.", "quench_ps": 13.8, "partly_crystallised": false, "strongest_bragg_peak_of_the_cations": 0.365, "barriers_ev": {"electrons": 2.847, "holes": 0.632}, "r2scan_gap_at_one_k_point_ev": 0.933, "largest_force_left_ev_angstrom": 0.53, "structure_from_learned_potential": {"lattice_angstrom": [[9.567, 5.524, 0.0], [-9.567, 5.524, 0.0], [0.0, 0.0, 47.04]], "sites_fractional": [["Ga", 0.0007, 0.5032, 0.5981], ["Ga", 0.1703, 0.8329, 0.5965], ["Ga", 0.0058, 0.0035, 0.5949], ["Ga", 0.169, 0.3347, 0.5937], ["Ga", 0.3309, 0.6668, 0.5935], ["Ga", 0.3446, 0.1698, 0.5945], ["Ga", 0.5018, 0.5062, 0.5967], ["Ga", 0.6694, 0.837, 0.5954], ["Ga", 0.5067, 0.0063, 0.5951], ["Ga", 0.6744, 0.3438, 0.5952], ["Ga", 0.8372, 0.667, 0.5984], ["Ga", 0.8401, 0.1717, 0.5935], ["N", 0.1652, 0.667, 0.5818], ["N", 0.3361, 0.9965, 0.5822], ["N", 0.1747, 0.1676, 0.5823], ["N", 0.3339, 0.5016, 0.5817], ["N", 0.5007, 0.836, 0.5828], ["N", 0.5064, 0.3428, 0.5824], ["N", 0.6734, 0.6718, 0.5839], ["N", 0.8387, 0.0032, 0.5819], ["N", 0.6715, 0.1718, 0.5826], ["N", 0.8407, 0.5086, 0.5816], ["N", 0.0031, 0.8351, 0.5843], ["N", 0.0021, 0.3391, 0.5822], ["Ga", 0.1653, 0.6662, 0.5409], ["Ga", 0.333, 0.9986, 0.5407], ["Ga", 0.1678, 0.1665, 0.5407], ["Ga", 0.3338, 0.5001, 0.5405], ["Ga", 0.4999, 0.8337, 0.5408], ["Ga", 0.5013, 0.3353, 0.541], ["Ga", 0.6682, 0.6669, 0.5417], ["Ga", 0.834, 0.0, 0.5405], ["Ga", 0.6671, 0.1677, 0.5407], ["Ga", 0.8352, 0.5019, 0.541], ["Ga", 0.9999, 0.8325, 0.5417], ["Ga", 0.0003, 0.3353, 0.5407], ["N", 0.0, 0.5, 0.5276], ["N", 0.1667, 0.8333, 0.5276], ["N", 0.0, 0.0, 0.5276], ["N", 0.1667, 0.3333, 0.5276], ["N", 0.3333, 0.6667, 0.5276], ["N", 0.3333, 0.1667, 0.5276], ["N", 0.5, 0.5, 0.5276], ["N", 0.6667, 0.8333, 0.5276], ["N", 0.5, 0.0, 0.5276], ["N", 0.6667, 0.3333, 0.5276], ["N", 0.8333, 0.6667, 0.5276], ["N", 0.8333, 0.1667, 0.5276], ["Ga", 0.0, 0.5, 0.486], ["Ga", 0.1667, 0.8333, 0.486], ["Ga", 0.0, 0.0, 0.486], ["Ga", 0.1667, 0.3333, 0.486], ["Ga", 0.3333, 0.6667, 0.486], ["Ga", 0.3333, 0.1667, 0.486], ["Ga", 0.5, 0.5, 0.486], ["Ga", 0.6667, 0.8333, 0.486], ["Ga", 0.5, 0.0, 0.486], ["Ga", 0.6667, 0.3333, 0.486], ["Ga", 0.8333, 0.6667, 0.486], ["Ga", 0.8333, 0.1667, 0.486], ["N", 0.1667, 0.6667, 0.4724], ["N", 0.3333, 1.0, 0.4724], ["N", 0.1667, 0.1667, 0.4724], ["N", 0.3333, 0.5, 0.4724], ["N", 0.5, 0.8333, 0.4724], ["N", 0.5, 0.3333, 0.4724], ["N", 0.6667, 0.6667, 0.4724], ["N", 0.8333, 1.0, 0.4724], ["N", 0.6667, 0.1667, 0.4724], ["N", 0.8333, 0.5, 0.4724], ["N", 0.0, 0.8333, 0.4724], ["N", 1.0, 0.3333, 0.4724], ["Ga", 0.1667, 0.6667, 0.4308], ["Ga", 0.3333, 1.0, 0.4308], ["Ga", 0.1667, 0.1667, 0.4308], ["Ga", 0.3333, 0.5, 0.4308], ["Ga", 0.5, 0.8333, 0.4308], ["Ga", 0.5, 0.3333, 0.4308], ["Ga", 0.6667, 0.6667, 0.4308], ["Ga", 0.8333, 1.0, 0.4308], ["Ga", 0.6667, 0.1667, 0.4308], ["Ga", 0.8333, 0.5, 0.4308], ["Ga", 0.0, 0.8333, 0.4308], ["Ga", 1.0, 0.3333, 0.4308], ["N", 0.0, 0.5, 0.4172], ["N", 0.1667, 0.8333, 0.4172], ["N", 0.0, 0.0, 0.4172], ["N", 0.1667, 0.3333, 0.4172], ["N", 0.3333, 0.6667, 0.4172], ["N", 0.3333, 0.1667, 0.4172], ["N", 0.5, 0.5, 0.4172], ["N", 0.6667, 0.8333, 0.4172], ["N", 0.5, 0.0, 0.4172], ["N", 0.6667, 0.3333, 0.4172], ["N", 0.8333, 0.6667, 0.4172], ["N", 0.8333, 0.1667, 0.4172], ["Ga", 0.0, 0.5, 0.3756], ["Ga", 0.1667, 0.8333, 0.3756], ["Ga", 0.0, 0.0, 0.3756], ["Ga", 0.1667, 0.3333, 0.3756], ["Ga", 0.3333, 0.6667, 0.3756], ["Ga", 0.3333, 0.1667, 0.3756], ["Ga", 0.5, 0.5, 0.3756], ["Ga", 0.6667, 0.8333, 0.3756], ["Ga", 0.5, 0.0, 0.3756], ["Ga", 0.6667, 0.3333, 0.3756], ["Ga", 0.8333, 0.6667, 0.3756], ["Ga", 0.8333, 0.1667, 0.3756], ["N", 0.1667, 0.6667, 0.362], ["N", 0.3333, 1.0, 0.362], ["N", 0.1667, 0.1667, 0.362], ["N", 0.3333, 0.5, 0.362], ["N", 0.5, 0.8333, 0.362], ["N", 0.5, 0.3333, 0.362], ["N", 0.6667, 0.6667, 0.362], ["N", 0.8333, 1.0, 0.362], ["N", 0.6667, 0.1667, 0.362], ["N", 0.8333, 0.5, 0.362], ["N", 0.0, 0.8333, 0.362], ["N", 1.0, 0.3333, 0.362], ["H", 0.3333, 1.0, 0.3403], ["H", 0.1667, 0.1667, 0.3403], ["H", 0.3333, 0.5, 0.3403], ["H", 0.5, 0.8333, 0.3403], ["H", 0.6667, 0.6667, 0.3403], ["H", 0.6667, 0.1667, 0.3403], ["H", 0.8333, 0.5, 0.3403], ["H", 0.0, 0.8333, 0.3403], ["H", 1.0, 0.3333, 0.3403], ["Ga", 0.9896, 0.4969, 0.0013], ["Ga", 0.1654, 0.8334, 0.9981], ["Ga", 0.9969, 0.9949, 0.996], ["Ga", 0.161, 0.3426, 0.996], ["Ga", 0.3322, 0.6734, 0.0031], ["Ga", 0.3511, 0.1719, 0.9984], ["Ga", 0.4966, 0.5073, 0.9987], ["Ga", 0.6665, 0.8387, 0.0022], ["Ga", 0.5037, 0.0228, 0.0], ["Ga", 0.6536, 0.3221, 0.9998], ["Ga", 0.8274, 0.6628, 0.0002], ["Ga", 0.834, 0.1663, 0.0028], ["N", 0.161, 0.6669, 0.0133], ["N", 0.3267, 0.9977, 0.0142], ["N", 0.1704, 0.1708, 0.0073], ["N", 0.3274, 0.5014, 0.0131], ["N", 0.502, 0.8474, 0.013], ["N", 0.4986, 0.3452, 0.014], ["N", 0.6624, 0.669, 0.0142], ["N", 0.8375, 0.9982, 0.0144], ["N", 0.6727, 0.1709, 0.0163], ["N", 0.8205, 0.4941, 0.0134], ["N", 0.9989, 0.8316, 0.0125], ["N", 0.0001, 0.3353, 0.0146], ["Ga", 0.1654, 0.6673, 0.0551], ["Ga", 0.3321, 0.9992, 0.0552], ["Ga", 0.1672, 0.1673, 0.053], ["Ga", 0.3323, 0.4987, 0.0548], ["Ga", 0.5012, 0.8365, 0.0552], ["Ga", 0.5, 0.3353, 0.0551], ["Ga", 0.6659, 0.6661, 0.0553], ["Ga", 0.8346, 0.9994, 0.0555], ["Ga", 0.6675, 0.1672, 0.0564], ["Ga", 0.8308, 0.4988, 0.055], ["Ga", 0.0004, 0.8337, 0.0542], ["Ga", 0.0009, 0.3338, 0.0554], ["N", 0.0, 0.5, 0.0688], ["N", 0.1667, 0.8333, 0.0688], ["N", 0.0, 0.0, 0.0688], ["N", 0.1667, 0.3333, 0.0688], ["N", 0.3333, 0.6667, 0.0688], ["N", 0.3333, 0.1667, 0.0688], ["N", 0.5, 0.5, 0.0688], ["N", 0.6667, 0.8333, 0.0688], ["N", 0.5, 0.0, 0.0688], ["N", 0.6667, 0.3333, 0.0688], ["N", 0.8333, 0.6667, 0.0688], ["N", 0.8333, 0.1667, 0.0688], ["Ga", 0.0, 0.5, 0.1104], ["Ga", 0.1667, 0.8333, 0.1104], ["Ga", 0.0, 0.0, 0.1104], ["Ga", 0.1667, 0.3333, 0.1104], ["Ga", 0.3333, 0.6667, 0.1104], ["Ga", 0.3333, 0.1667, 0.1104], ["Ga", 0.5, 0.5, 0.1104], ["Ga", 0.6667, 0.8333, 0.1104], ["Ga", 0.5, 0.0, 0.1104], ["Ga", 0.6667, 0.3333, 0.1104], ["Ga", 0.8333, 0.6667, 0.1104], ["Ga", 0.8333, 0.1667, 0.1104], ["N", 0.1667, 0.6667, 0.124], ["N", 0.3333, 1.0, 0.124], ["N", 0.1667, 0.1667, 0.124], ["N", 0.3333, 0.5, 0.124], ["N", 0.5, 0.8333, 0.124], ["N", 0.5, 0.3333, 0.124], ["N", 0.6667, 0.6667, 0.124], ["N", 0.8333, 1.0, 0.124], ["N", 0.6667, 0.1667, 0.124], ["N", 0.8333, 0.5, 0.124], ["N", 0.0, 0.8333, 0.124], ["N", 1.0, 0.3333, 0.124], ["Ga", 0.1667, 0.6667, 0.1656], ["Ga", 0.3333, 1.0, 0.1656], ["Ga", 0.1667, 0.1667, 0.1656], ["Ga", 0.3333, 0.5, 0.1656], ["Ga", 0.5, 0.8333, 0.1656], ["Ga", 0.5, 0.3333, 0.1656], ["Ga", 0.6667, 0.6667, 0.1656], ["Ga", 0.8333, 1.0, 0.1656], ["Ga", 0.6667, 0.1667, 0.1656], ["Ga", 0.8333, 0.5, 0.1656], ["Ga", 0.0, 0.8333, 0.1656], ["Ga", 1.0, 0.3333, 0.1656], ["N", 0.0, 0.5, 0.1792], ["N", 0.1667, 0.8333, 0.1792], ["N", 0.0, 0.0, 0.1792], ["N", 0.1667, 0.3333, 0.1792], ["N", 0.3333, 0.6667, 0.1792], ["N", 0.3333, 0.1667, 0.1792], ["N", 0.5, 0.5, 0.1792], ["N", 0.6667, 0.8333, 0.1792], ["N", 0.5, 0.0, 0.1792], ["N", 0.6667, 0.3333, 0.1792], ["N", 0.8333, 0.6667, 0.1792], ["N", 0.8333, 0.1667, 0.1792], ["Ga", 0.0, 0.5, 0.2208], ["Ga", 0.1667, 0.8333, 0.2208], ["Ga", 0.0, 0.0, 0.2208], ["Ga", 0.1667, 0.3333, 0.2208], ["Ga", 0.3333, 0.6667, 0.2208], ["Ga", 0.3333, 0.1667, 0.2208], ["Ga", 0.5, 0.5, 0.2208], ["Ga", 0.6667, 0.8333, 0.2208], ["Ga", 0.5, 0.0, 0.2208], ["Ga", 0.6667, 0.3333, 0.2208], ["Ga", 0.8333, 0.6667, 0.2208], ["Ga", 0.8333, 0.1667, 0.2208], ["N", 0.1667, 0.6667, 0.2345], ["N", 0.3333, 1.0, 0.2345], ["N", 0.1667, 0.1667, 0.2345], ["N", 0.3333, 0.5, 0.2345], ["N", 0.5, 0.8333, 0.2345], ["N", 0.5, 0.3333, 0.2345], ["N", 0.6667, 0.6667, 0.2345], ["N", 0.8333, 1.0, 0.2345], ["N", 0.6667, 0.1667, 0.2345], ["N", 0.8333, 0.5, 0.2345], ["N", 0.0, 0.8333, 0.2345], ["N", 1.0, 0.3333, 0.2345], ["H", 0.3333, 1.0, 0.2561], ["H", 0.1667, 0.1667, 0.2561], ["H", 0.3333, 0.5, 0.2561], ["H", 0.5, 0.8333, 0.2561], ["H", 0.6667, 0.6667, 0.2561], ["H", 0.6667, 0.1667, 0.2561], ["H", 0.8333, 0.5, 0.2561], ["H", 0.0, 0.8333, 0.2561], ["H", 1.0, 0.3333, 0.2561], ["O", 0.5293, 0.0419, 0.818], ["N", 0.9576, 0.9547, 0.955], ["O", 0.4845, 0.5425, 0.6336], ["N", 0.0067, 0.527, 0.6389], ["Zr", 0.563, 0.3581, 0.8798], ["O", 0.9649, 0.2837, 0.7803], ["Zr", 0.0225, 0.4291, 0.7502], ["Si", 0.1612, 0.6678, 0.6492], ["O", 0.6072, 0.6275, 0.7275], ["O", 0.5291, 0.7399, 0.8037], ["O", 0.1212, 0.4983, 0.8672], ["O", 0.5773, 0.058, 0.6381], ["O", 0.606, 0.4382, 0.8405], ["O", 0.1106, 0.9742, 0.8169], ["Zr", 0.7277, 0.7708, 0.8131], ["O", 0.8807, 0.955, 0.7996], ["Si", 0.1571, 0.3108, 0.7015], ["Zr", 0.3396, 0.2459, 0.7593], ["O", 0.133, 0.3, 0.6316], ["O", 0.0778, 0.3863, 0.7136], ["O", 0.1973, 0.8349, 0.9014], ["O", 0.118, 0.6311, 0.7377], ["O", 0.4165, 0.4531, 0.7653], ["Si", 0.0579, 0.3379, 0.8592], ["Zr", 0.9497, 0.1479, 0.9358], ["O", 0.1874, 0.2222, 0.725], ["O", 0.1103, 0.2639, 0.882], ["Zr", 0.1454, 0.9626, 0.928], ["Si", 0.7037, 0.3485, 0.7716], ["Zr", 0.0074, 0.0189, 0.7228], ["O", 0.8847, 0.8716, 0.6938], ["O", 0.8089, 0.4687, 0.6844], ["O", 0.5627, 0.262, 0.6743], ["Si", 0.4844, 0.13, 0.6546], ["O", 0.2923, 0.6577, 0.6328], ["O", 0.8085, 0.6689, 0.9615], ["Zr", 0.9976, 0.8444, 0.6672], ["O", 0.1135, 0.3689, 0.9572], ["O", 0.2241, 0.6681, 0.6815], ["Si", 0.1139, 0.3253, 0.795], ["Zr", 0.3748, 0.704, 0.7798], ["O", 0.3658, 0.695, 0.9644], ["N", 0.5776, 0.9828, 0.8712], ["O", 0.5224, 0.7285, 0.6877], ["O", 0.6565, 0.8006, 0.9607], ["O", 0.7706, 0.4287, 0.8008], ["O", 0.6089, 0.2433, 0.9151], ["O", 0.3598, 0.0408, 0.8557], ["Si", 0.7905, 0.7109, 0.8851], ["O", 0.1477, 0.7422, 0.8457], ["O", 0.1915, 0.8495, 0.9583], ["O", 0.0429, 0.1813, 0.6802], ["O", 0.0081, 0.0162, 0.6359], ["Zr", 0.636, 0.8658, 0.8918], ["O", 0.8232, 0.136, 0.9653], ["Si", 0.0359, 0.447, 0.9407], ["O", 0.8277, 0.6713, 0.8251], ["Zr", 0.0482, 0.6213, 0.8772], ["Zr", 0.1563, 0.921, 0.8534], ["N", 0.4647, 0.7204, 0.9155], ["O", 0.294, 0.4143, 0.6842], ["O", 0.9292, 0.3241, 0.9186], ["Zr", 0.3906, 0.5872, 0.6626], ["O", 0.8904, 0.2513, 0.8589], ["O", 0.1965, 0.4922, 0.7814], ["O", 0.0476, 0.9621, 0.7592], ["Si", 0.548, 0.7342, 0.7217], ["O", 0.3799, 0.1243, 0.7835], ["O", 0.13, 0.5861, 0.9213], ["O", 0.2688, 0.8778, 0.7197], ["O", 0.3987, 0.161, 0.722], ["N", 0.5133, 0.1781, 0.9733], ["N", 0.5985, 0.3903, 0.7509], ["O", 0.3413, 0.1059, 0.929], ["O", 0.122, 0.3337, 0.8287], ["O", 0.9539, 0.7645, 0.8801], ["O", 0.157, 0.0051, 0.6925], ["O", 0.4066, 0.8975, 0.7746], ["O", 0.6793, 0.1582, 0.7154], ["Si", 0.5824, 0.5356, 0.757], ["O", 0.8879, 0.1043, 0.7276], ["Si", 0.733, 0.0478, 0.7155], ["O", 0.622, 0.2274, 0.8604], ["O", 0.4821, 0.9786, 0.9353], ["Si", 0.4803, 0.0566, 0.7867], ["Si", 0.6968, 0.0136, 0.6487], ["O", 0.7289, 0.3761, 0.6318], ["Si", 0.4949, 0.1315, 0.938], ["N", 0.1585, 0.204, 0.7848], ["Si", 0.0483, 0.0266, 0.7917], ["Si", 0.7694, 0.5067, 0.8307], ["Si", 0.0151, 0.1632, 0.6468], ["Si", 0.8055, 0.8018, 0.9489], ["O", 0.3675, 0.3077, 0.8868], ["O", 0.6435, 0.8971, 0.7304], ["O", 0.6966, 0.5485, 0.8929], ["O", 0.4067, 0.6803, 0.7398], ["Zr", 0.3143, 0.7851, 0.9283], ["O", 0.1645, 0.811, 0.6366], ["O", 0.775, 0.785, 0.9146], ["O", 0.8553, 0.1415, 0.6354], ["O", 0.6867, 0.6469, 0.7793], ["O", 0.9558, 0.4885, 0.9635], ["O", 0.1541, 0.1718, 0.9281], ["Zr", 0.6595, 0.3237, 0.7113], ["Si", 0.8456, 0.5014, 0.6511], ["Si", 0.4881, 0.673, 0.948], ["O", 0.4791, 0.5316, 0.9596], ["O", 0.6596, 0.8717, 0.6331], ["Si", 0.2068, 0.2085, 0.8951], ["O", 0.3801, 0.0036, 0.6749], ["N", 0.7987, 0.0445, 0.9069], ["Zr", 0.7525, 0.1876, 0.89], ["O", 0.8666, 0.4971, 0.8556], ["O", 0.7278, 0.0171, 0.6811], ["O", 0.0395, 0.7217, 0.6899], ["O", 0.8551, 0.6574, 0.6396], ["O", 0.1425, 0.044, 0.8855], ["Si", 0.5146, 0.0639, 0.8512], ["O", 0.6277, 0.1789, 0.7724], ["Si", 0.1623, 0.7206, 0.7095], ["O", 0.827, 0.3966, 0.7468], ["O", 0.4068, 0.156, 0.6291], ["O", 0.7164, 0.7725, 0.8626], ["Si", 0.3077, 0.0217, 0.7037]]}, "structure_after_r2scan": {"lattice_angstrom": [[9.567, 5.524, 0.0], [-9.567, 5.524, 0.0], [0.0, 0.0, 47.04]], "sites_fractional": [["Ga", 0.001, 0.5002, 0.5988], ["Ga", 0.1698, 0.8282, 0.5971], ["Ga", 0.004, 0.9988, 0.5953], ["Ga", 0.1678, 0.3307, 0.595], ["Ga", 0.3279, 0.6629, 0.5954], ["Ga", 0.3439, 0.1657, 0.5963], ["Ga", 0.4988, 0.5013, 0.5975], ["Ga", 0.6671, 0.8323, 0.5958], ["Ga", 0.5052, 0.0018, 0.5958], ["Ga", 0.673, 0.3389, 0.5959], ["Ga", 0.8351, 0.6612, 0.5991], ["Ga", 0.8385, 0.1677, 0.5945], ["N", 0.1639, 0.6634, 0.5819], ["N", 0.3357, 0.9942, 0.5827], ["N", 0.174, 0.164, 0.5831], ["N", 0.3315, 0.4985, 0.5822], ["N", 0.4984, 0.8317, 0.5832], ["N", 0.5045, 0.3373, 0.583], ["N", 0.6712, 0.6671, 0.5843], ["N", 0.8373, 0.9999, 0.5823], ["N", 0.6705, 0.1676, 0.583], ["N", 0.8391, 0.5037, 0.5821], ["N", 0.0016, 0.8307, 0.5847], ["N", 0.001, 0.3346, 0.5828], ["Ga", 0.1655, 0.6658, 0.5411], ["Ga", 0.3331, 0.9986, 0.5412], ["Ga", 0.1682, 0.1664, 0.5412], ["Ga", 0.3333, 0.5, 0.541], ["Ga", 0.4992, 0.8329, 0.5412], ["Ga", 0.5008, 0.3345, 0.5415], ["Ga", 0.6679, 0.6661, 0.5421], ["Ga", 0.8338, 0.9998, 0.5408], ["Ga", 0.6671, 0.1672, 0.541], ["Ga", 0.835, 0.5014, 0.5414], ["Ga", 0.9997, 0.8318, 0.542], ["Ga", 0.0002, 0.3349, 0.5412], ["N", 0.0, 0.5, 0.5276], ["N", 0.1667, 0.8333, 0.5276], ["N", 0.0, 0.0, 0.5276], ["N", 0.1667, 0.3333, 0.5276], ["N", 0.3333, 0.6667, 0.5276], ["N", 0.3333, 0.1667, 0.5276], ["N", 0.5, 0.5, 0.5276], ["N", 0.6667, 0.8333, 0.5276], ["N", 0.5, 0.0, 0.5276], ["N", 0.6667, 0.3333, 0.5276], ["N", 0.8333, 0.6667, 0.5276], ["N", 0.8333, 0.1667, 0.5276], ["Ga", 0.0, 0.5, 0.486], ["Ga", 0.1667, 0.8333, 0.486], ["Ga", 0.0, 0.0, 0.486], ["Ga", 0.1667, 0.3333, 0.486], ["Ga", 0.3333, 0.6667, 0.486], ["Ga", 0.3333, 0.1667, 0.486], ["Ga", 0.5, 0.5, 0.486], ["Ga", 0.6667, 0.8333, 0.486], ["Ga", 0.5, 0.0, 0.486], ["Ga", 0.6667, 0.3333, 0.486], ["Ga", 0.8333, 0.6667, 0.486], ["Ga", 0.8333, 0.1667, 0.486], ["N", 0.1667, 0.6667, 0.4724], ["N", 0.3333, 1.0, 0.4724], ["N", 0.1667, 0.1667, 0.4724], ["N", 0.3333, 0.5, 0.4724], ["N", 0.5, 0.8333, 0.4724], ["N", 0.5, 0.3333, 0.4724], ["N", 0.6667, 0.6667, 0.4724], ["N", 0.8333, 1.0, 0.4724], ["N", 0.6667, 0.1667, 0.4724], ["N", 0.8333, 0.5, 0.4724], ["N", 0.0, 0.8333, 0.4724], ["N", 1.0, 0.3333, 0.4724], ["Ga", 0.1667, 0.6667, 0.4308], ["Ga", 0.3333, 1.0, 0.4308], ["Ga", 0.1667, 0.1667, 0.4308], ["Ga", 0.3333, 0.5, 0.4308], ["Ga", 0.5, 0.8333, 0.4308], ["Ga", 0.5, 0.3333, 0.4308], ["Ga", 0.6667, 0.6667, 0.4308], ["Ga", 0.8333, 1.0, 0.4308], ["Ga", 0.6667, 0.1667, 0.4308], ["Ga", 0.8333, 0.5, 0.4308], ["Ga", 0.0, 0.8333, 0.4308], ["Ga", 1.0, 0.3333, 0.4308], ["N", 0.0, 0.5, 0.4172], ["N", 0.1667, 0.8333, 0.4172], ["N", 0.0, 0.0, 0.4172], ["N", 0.1667, 0.3333, 0.4172], ["N", 0.3333, 0.6667, 0.4172], ["N", 0.3333, 0.1667, 0.4172], ["N", 0.5, 0.5, 0.4172], ["N", 0.6667, 0.8333, 0.4172], ["N", 0.5, 0.0, 0.4172], ["N", 0.6667, 0.3333, 0.4172], ["N", 0.8333, 0.6667, 0.4172], ["N", 0.8333, 0.1667, 0.4172], ["Ga", 0.0, 0.5, 0.3756], ["Ga", 0.1667, 0.8333, 0.3756], ["Ga", 0.0, 0.0, 0.3756], ["Ga", 0.1667, 0.3333, 0.3756], ["Ga", 0.3333, 0.6667, 0.3756], ["Ga", 0.3333, 0.1667, 0.3756], ["Ga", 0.5, 0.5, 0.3756], ["Ga", 0.6667, 0.8333, 0.3756], ["Ga", 0.5, 0.0, 0.3756], ["Ga", 0.6667, 0.3333, 0.3756], ["Ga", 0.8333, 0.6667, 0.3756], ["Ga", 0.8333, 0.1667, 0.3756], ["N", 0.1667, 0.6667, 0.362], ["N", 0.3333, 1.0, 0.362], ["N", 0.1667, 0.1667, 0.362], ["N", 0.3333, 0.5, 0.362], ["N", 0.5, 0.8333, 0.362], ["N", 0.5, 0.3333, 0.362], ["N", 0.6667, 0.6667, 0.362], ["N", 0.8333, 1.0, 0.362], ["N", 0.6667, 0.1667, 0.362], ["N", 0.8333, 0.5, 0.362], ["N", 0.0, 0.8333, 0.362], ["N", 1.0, 0.3333, 0.362], ["H", 0.3333, 1.0, 0.3403], ["H", 0.1667, 0.1667, 0.3403], ["H", 0.3333, 0.5, 0.3403], ["H", 0.5, 0.8333, 0.3403], ["H", 0.6667, 0.6667, 0.3403], ["H", 0.6667, 0.1667, 0.3403], ["H", 0.8333, 0.5, 0.3403], ["H", 0.0, 0.8333, 0.3403], ["H", 1.0, 0.3333, 0.3403], ["Ga", 0.9908, 0.498, 0.0013], ["Ga", 0.1665, 0.835, 0.9989], ["Ga", 0.9964, 0.9952, 0.9964], ["Ga", 0.1606, 0.3411, 0.9966], ["Ga", 0.3306, 0.6708, 0.0035], ["Ga", 0.3539, 0.1807, 0.9977], ["Ga", 0.4962, 0.5066, 0.9998], ["Ga", 0.6674, 0.837, 0.0034], ["Ga", 0.5, 0.0043, 0.9966], ["Ga", 0.6469, 0.3268, 0.9987], ["Ga", 0.8282, 0.663, 0.0008], ["Ga", 0.8329, 0.1671, 0.0021], ["N", 0.1613, 0.6677, 0.0137], ["N", 0.3328, 0.0019, 0.0126], ["N", 0.1692, 0.1704, 0.0077], ["N", 0.3257, 0.5, 0.0135], ["N", 0.5012, 0.8392, 0.0141], ["N", 0.4969, 0.3479, 0.0164], ["N", 0.6641, 0.6686, 0.0148], ["N", 0.8368, 0.9994, 0.0145], ["N", 0.6648, 0.1668, 0.0132], ["N", 0.8209, 0.4934, 0.0132], ["N", 0.9995, 0.8328, 0.0128], ["N", 0.9992, 0.3355, 0.0145], ["Ga", 0.1653, 0.6671, 0.0553], ["Ga", 0.3339, 0.0002, 0.0541], ["Ga", 0.1677, 0.1676, 0.0528], ["Ga", 0.3322, 0.4984, 0.0549], ["Ga", 0.5008, 0.836, 0.0554], ["Ga", 0.4998, 0.3354, 0.056], ["Ga", 0.6658, 0.6657, 0.0556], ["Ga", 0.8348, 0.9999, 0.0555], ["Ga", 0.6656, 0.1662, 0.0545], ["Ga", 0.8303, 0.4983, 0.0548], ["Ga", 0.0004, 0.8339, 0.0544], ["Ga", 0.0008, 0.3337, 0.0553], ["N", 0.0, 0.5, 0.0688], ["N", 0.1667, 0.8333, 0.0688], ["N", 0.0, 0.0, 0.0688], ["N", 0.1667, 0.3333, 0.0688], ["N", 0.3333, 0.6667, 0.0688], ["N", 0.3333, 0.1667, 0.0688], ["N", 0.5, 0.5, 0.0688], ["N", 0.6667, 0.8333, 0.0688], ["N", 0.5, 0.0, 0.0688], ["N", 0.6667, 0.3333, 0.0688], ["N", 0.8333, 0.6667, 0.0688], ["N", 0.8333, 0.1667, 0.0688], ["Ga", 0.0, 0.5, 0.1104], ["Ga", 0.1667, 0.8333, 0.1104], ["Ga", 0.0, 0.0, 0.1104], ["Ga", 0.1667, 0.3333, 0.1104], ["Ga", 0.3333, 0.6667, 0.1104], ["Ga", 0.3333, 0.1667, 0.1104], ["Ga", 0.5, 0.5, 0.1104], ["Ga", 0.6667, 0.8333, 0.1104], ["Ga", 0.5, 0.0, 0.1104], ["Ga", 0.6667, 0.3333, 0.1104], ["Ga", 0.8333, 0.6667, 0.1104], ["Ga", 0.8333, 0.1667, 0.1104], ["N", 0.1667, 0.6667, 0.124], ["N", 0.3333, 1.0, 0.124], ["N", 0.1667, 0.1667, 0.124], ["N", 0.3333, 0.5, 0.124], ["N", 0.5, 0.8333, 0.124], ["N", 0.5, 0.3333, 0.124], ["N", 0.6667, 0.6667, 0.124], ["N", 0.8333, 1.0, 0.124], ["N", 0.6667, 0.1667, 0.124], ["N", 0.8333, 0.5, 0.124], ["N", 0.0, 0.8333, 0.124], ["N", 1.0, 0.3333, 0.124], ["Ga", 0.1667, 0.6667, 0.1656], ["Ga", 0.3333, 1.0, 0.1656], ["Ga", 0.1667, 0.1667, 0.1656], ["Ga", 0.3333, 0.5, 0.1656], ["Ga", 0.5, 0.8333, 0.1656], ["Ga", 0.5, 0.3333, 0.1656], ["Ga", 0.6667, 0.6667, 0.1656], ["Ga", 0.8333, 1.0, 0.1656], ["Ga", 0.6667, 0.1667, 0.1656], ["Ga", 0.8333, 0.5, 0.1656], ["Ga", 0.0, 0.8333, 0.1656], ["Ga", 1.0, 0.3333, 0.1656], ["N", 0.0, 0.5, 0.1792], ["N", 0.1667, 0.8333, 0.1792], ["N", 0.0, 0.0, 0.1792], ["N", 0.1667, 0.3333, 0.1792], ["N", 0.3333, 0.6667, 0.1792], ["N", 0.3333, 0.1667, 0.1792], ["N", 0.5, 0.5, 0.1792], ["N", 0.6667, 0.8333, 0.1792], ["N", 0.5, 0.0, 0.1792], ["N", 0.6667, 0.3333, 0.1792], ["N", 0.8333, 0.6667, 0.1792], ["N", 0.8333, 0.1667, 0.1792], ["Ga", 0.0, 0.5, 0.2208], ["Ga", 0.1667, 0.8333, 0.2208], ["Ga", 0.0, 0.0, 0.2208], ["Ga", 0.1667, 0.3333, 0.2208], ["Ga", 0.3333, 0.6667, 0.2208], ["Ga", 0.3333, 0.1667, 0.2208], ["Ga", 0.5, 0.5, 0.2208], ["Ga", 0.6667, 0.8333, 0.2208], ["Ga", 0.5, 0.0, 0.2208], ["Ga", 0.6667, 0.3333, 0.2208], ["Ga", 0.8333, 0.6667, 0.2208], ["Ga", 0.8333, 0.1667, 0.2208], ["N", 0.1667, 0.6667, 0.2345], ["N", 0.3333, 1.0, 0.2345], ["N", 0.1667, 0.1667, 0.2345], ["N", 0.3333, 0.5, 0.2345], ["N", 0.5, 0.8333, 0.2345], ["N", 0.5, 0.3333, 0.2345], ["N", 0.6667, 0.6667, 0.2345], ["N", 0.8333, 1.0, 0.2345], ["N", 0.6667, 0.1667, 0.2345], ["N", 0.8333, 0.5, 0.2345], ["N", 0.0, 0.8333, 0.2345], ["N", 1.0, 0.3333, 0.2345], ["H", 0.3333, 1.0, 0.2561], ["H", 0.1667, 0.1667, 0.2561], ["H", 0.3333, 0.5, 0.2561], ["H", 0.5, 0.8333, 0.2561], ["H", 0.6667, 0.6667, 0.2561], ["H", 0.6667, 0.1667, 0.2561], ["H", 0.8333, 0.5, 0.2561], ["H", 0.0, 0.8333, 0.2561], ["H", 1.0, 0.3333, 0.2561], ["O", 0.5078, 0.0058, 0.8227], ["N", 0.9602, 0.9527, 0.9551], ["O", 0.4719, 0.5232, 0.6344], ["N", 0.0015, 0.5172, 0.6394], ["Zr", 0.5668, 0.3471, 0.8798], ["O", 0.9686, 0.2685, 0.7853], ["Zr", 0.027, 0.4109, 0.7545], ["Si", 0.15, 0.6601, 0.6524], ["O", 0.6015, 0.5988, 0.7291], ["O", 0.5334, 0.7165, 0.8067], ["O", 0.1291, 0.4857, 0.8677], ["O", 0.5738, 0.0492, 0.6388], ["O", 0.6159, 0.4333, 0.8412], ["O", 0.1106, 0.9558, 0.8189], ["Zr", 0.7336, 0.7459, 0.8141], ["O", 0.881, 0.9323, 0.8002], ["Si", 0.1491, 0.2856, 0.7035], ["Zr", 0.3329, 0.2151, 0.7612], ["O", 0.1285, 0.2911, 0.6328], ["O", 0.0709, 0.3573, 0.7179], ["O", 0.1937, 0.8197, 0.9015], ["O", 0.097, 0.6035, 0.7366], ["O", 0.4165, 0.4216, 0.7672], ["Si", 0.0642, 0.3227, 0.862], ["Zr", 0.968, 0.1496, 0.935], ["O", 0.1779, 0.1929, 0.7261], ["O", 0.1116, 0.2579, 0.8888], ["Zr", 0.1422, 0.9476, 0.9287], ["Si", 0.7062, 0.3223, 0.7742], ["Zr", 0.003, 0.9906, 0.725], ["O", 0.8831, 0.8398, 0.6953], ["O", 0.8109, 0.457, 0.6853], ["O", 0.5617, 0.2431, 0.6773], ["Si", 0.4797, 0.1178, 0.6562], ["O", 0.2845, 0.649, 0.634], ["O", 0.8099, 0.6687, 0.9622], ["Zr", 0.9966, 0.8349, 0.6662], ["O", 0.1246, 0.3674, 0.9566], ["O", 0.2272, 0.6402, 0.6826], ["Si", 0.1182, 0.3038, 0.799], ["Zr", 0.3804, 0.6827, 0.7832], ["O", 0.3676, 0.7006, 0.9649], ["N", 0.5611, 0.9757, 0.8783], ["O", 0.5114, 0.695, 0.689], ["O", 0.6616, 0.8038, 0.9619], ["O", 0.7779, 0.4093, 0.8027], ["O", 0.6142, 0.2309, 0.9162], ["O", 0.361, 0.0489, 0.8595], ["Si", 0.7915, 0.6986, 0.8865], ["O", 0.1553, 0.7334, 0.848], ["O", 0.1856, 0.8407, 0.9591], ["O", 0.0339, 0.1625, 0.6812], ["O", 0.003, 0.0056, 0.6365], ["Zr", 0.6437, 0.8639, 0.8913], ["O", 0.8508, 0.1455, 0.9649], ["Si", 0.0507, 0.4497, 0.9407], ["O", 0.8447, 0.6575, 0.8255], ["Zr", 0.0574, 0.6088, 0.8791], ["Zr", 0.1587, 0.9097, 0.8558], ["N", 0.4769, 0.7382, 0.9177], ["O", 0.2853, 0.3918, 0.6862], ["O", 0.9392, 0.3314, 0.9181], ["Zr", 0.3728, 0.5631, 0.6635], ["O", 0.8976, 0.2357, 0.8602], ["O", 0.2009, 0.4737, 0.7859], ["O", 0.0549, 0.9418, 0.7609], ["Si", 0.5378, 0.7013, 0.723], ["O", 0.3786, 0.0998, 0.7861], ["O", 0.1529, 0.5913, 0.9222], ["O", 0.2632, 0.8495, 0.7198], ["O", 0.3854, 0.129, 0.7246], ["N", 0.5061, 0.2318, 0.97], ["N", 0.6044, 0.3647, 0.7524], ["O", 0.3491, 0.0553, 0.9256], ["O", 0.133, 0.305, 0.833], ["O", 0.9554, 0.7509, 0.8825], ["O", 0.1506, 0.9784, 0.6935], ["O", 0.4102, 0.8746, 0.7771], ["O", 0.672, 0.1314, 0.7189], ["Si", 0.5817, 0.5066, 0.7584], ["O", 0.8778, 0.0687, 0.729], ["Si", 0.7238, 0.0195, 0.7168], ["O", 0.6291, 0.2178, 0.8604], ["O", 0.501, 0.9936, 0.9549], ["Si", 0.4777, 0.0311, 0.7903], ["Si", 0.6921, 0.0031, 0.6495], ["O", 0.7198, 0.3649, 0.633], ["Si", 0.5022, 0.1392, 0.9414], ["N", 0.1574, 0.1824, 0.7866], ["Si", 0.049, 0.0056, 0.7932], ["Si", 0.7794, 0.4922, 0.8321], ["Si", 0.0102, 0.1527, 0.6477], ["Si", 0.8066, 0.8006, 0.9493], ["O", 0.3728, 0.2998, 0.8881], ["O", 0.632, 0.8664, 0.7306], ["O", 0.6948, 0.5364, 0.8946], ["O", 0.4009, 0.6494, 0.7426], ["Zr", 0.3296, 0.8028, 0.929], ["O", 0.1631, 0.8049, 0.6366], ["O", 0.7737, 0.7773, 0.9152], ["O", 0.8512, 0.1329, 0.6368], ["O", 0.6861, 0.6184, 0.7806], ["O", 0.9708, 0.4922, 0.9633], ["O", 0.1791, 0.1619, 0.9311], ["Zr", 0.6701, 0.3075, 0.7131], ["Si", 0.8409, 0.4893, 0.6517], ["Si", 0.4933, 0.6803, 0.9496], ["O", 0.4806, 0.5378, 0.9609], ["O", 0.6573, 0.863, 0.6335], ["Si", 0.2149, 0.1991, 0.8973], ["O", 0.3775, 0.9863, 0.6756], ["N", 0.8029, 0.0415, 0.908], ["Zr", 0.7601, 0.1876, 0.8917], ["O", 0.8682, 0.4808, 0.8587], ["O", 0.719, 0.9985, 0.6819], ["O", 0.0572, 0.7006, 0.6833], ["O", 0.85, 0.6466, 0.6401], ["O", 0.1376, 0.0351, 0.8867], ["Si", 0.5081, 0.0537, 0.8549], ["O", 0.6296, 0.1543, 0.7783], ["Si", 0.1599, 0.6931, 0.7089], ["O", 0.8284, 0.3635, 0.7494], ["O", 0.3989, 0.1477, 0.6317], ["O", 0.722, 0.7592, 0.8628], ["Si", 0.3019, 0.9958, 0.7048]]}, "definitions": "The barrier for holes is the channel's valence edge less the insulator's, and that for electrons is the insulator's conduction edge less the channel's. By our own rule, the glass's valence edge passes over one filled level for every 20 anions, which in oxides usually puts it 0.2 to 0.7 eV under the highest, and with nitrogen can put it further. Its conduction edge passes over up to as many empty levels that are spread over fewer than ten atoms.", "run_times": ["r²SCAN and HSE06 on the channel's crystal (4 atoms): 11 s on 16 vCPUs (Intel Xeon).", "melt, quench and vibrations of the glass with PET-MAD, 6 runs (110 atoms): 1,999 to 2,077 s each on 4 vCPUs (AMD EPYC).", "r²SCAN relaxation of the glass in the DFT code, 6 runs (110 atoms): 209 to 580 s each on 16 vCPUs (Intel Xeon).", "levels of the glass in the DFT code, once with HSE06 and twice with dielectric-dependent PBE0, 6 runs (110 atoms): 206 to 447 s each on 16 vCPUs (AMD EPYC, Intel Xeon).", "melt and quench of the insulator on the channel with PET-MAD, 10 runs (293 atoms): 727 to 2,037 s each on 16 vCPUs (AMD EPYC, Intel Xeon).", "r²SCAN relaxation of the stack in the DFT code, 10 runs (383 atoms): 413 to 1,326 s each on 16 vCPUs (AMD EPYC, Intel Xeon)."]}